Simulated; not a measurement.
{"formula": "BaAu2Zn5", "space_group": "Immm", "property": "plasma frequency and Fermi velocity", "method": {"name": "r²SCAN", "program": "The DFT code and BoltzTraP2 26.3.1", "known_error": "In our tests on 28 metals, its plasma frequencies missed the measured ones by 13% in the median and were mostly too high, most of all in the magnets Fe and FeSn, at 1.7 and 2.6 times the measured."}, "notes": ["BoltzTraP2 interpolated the bands from 1408 irreducible k-points. The sums over the Fermi surface are at 300 K, without spin–orbit coupling. The plasma frequency is Drude's, unscreened. All electrons are taken to have one mean free path λ, which isn't calculated. Correlations that make electrons heavier are left out."], "values": {"plasma_frequency_eV": 5.37, "rms_fermi_velocity_1e5_m_per_s": 7.31, "resistivity_times_mean_free_path_1e-16_ohm_m2": 13.3, "lowest_plasma_frequency_eV": 4.74, "highest_plasma_frequency_eV": 6.0, "resistivity_times_mean_free_path_along_best_axis_1e-16_ohm_m2": 10.4, "resistivity_times_mean_free_path_along_worst_axis_1e-16_ohm_m2": 17.1}, "structure": {"cell": {"a": 4.299, "b": 7.252, "c": 10.29}, "sites": [["Ba", "2a", 0, 0, 0], ["Au", "4j", 0.5, 0, 0.2551], ["Zn", "2d", 0.5, 0, 0.5], ["Zn", "8l", 0, 0.1794, 0.3599]], "relaxed_in": "r²SCAN", "starting_structure": "a calculated one from the Alexandria database"}, "ground_state": {"method": "r²SCAN", "program": "dft", "energy_above_hull_meV_per_atom": 84, "magnetic_order": "none"}, "notes_on_the_results": {"notes": ["The plasma frequency is 6.00 eV along a, 5.31 along c and 4.74 along b, with a root mean square of 5.37. On their own k-mesh, these sums have 0.41 states per eV and atom at the Fermi level.", "The resistivity times λ is 10.4 × 10⁻¹⁶ Ω m² along a, 14.2 along c and 17.1 along b, with a harmonic mean of 13.3."]}, "run_times": {"this_property": ["r²SCAN single point with band energies (8 atoms, 288 k-points, bands at 98 k-points): 26 s on 4 vCPUs (AMD EPYC).", "r²SCAN single point with band energies, 6 runs (8 atoms, 288 k-points): from 11 s (bands at 320 k-points) to 28 s (bands at 1,408 k-points) on 16 vCPUs (AMD EPYC), summing to 2.0 min.", "BoltzTraP2, band interpolation and Boltzmann transport, 4 runs (8 atoms, 6 bands): from 8 s (98 irreducible k-points) to 19 s (1,408 irreducible k-points) on 4 vCPUs (AMD EPYC), summing to 47 s.", "Together these used 36 vCPU-minutes."]}}